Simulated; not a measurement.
{"molecule": "CoMe(CO)4", "what": "The cross section and rate for the ionisation of tetracarbonyl(methyl)cobalt by electrons, with its polarisability, in the gas", "formula": "C5H3CoO4", "ligands": {"Me": "methyl", "CO": "carbonyl"}, "about": "Each species is calculated as one molecule in vacuum, in its lowest form found. Molecules are chosen to fill series, and some have never been made.", "series": ["The ions of MMe(CO)4, in the gas", "The ions of Co(CO)4X, in the gas", "The ions of CoMe(CO)ₙ, in the gas"], "method": {"structure": "The lowest form found of the neutral, a singlet, from starts that the learned potential OrbMol-v2 proposed. It was relaxed in ωB97X-D3(BJ), in PySCF.", "cross_section": "The binary-encounter-Bethe (BEB) model of Kim and Rudd (Phys. Rev. A 50, 3954), a formula with no fitted constant, on the binding and kinetic energies of Hartree–Fock orbitals from PySCF 2.15.1. Those are in def2-TZVP. The level with the largest share (94%) of the orbital that ωB97X-D3(BJ)'s ion lacks is moved to ωB97M-V's vertical ionisation energy, as is any that lies above that, and the others keep Hartree–Fock's energies, which are often too deep. The rates depend strongly on those levels, so they're rougher than the peak. It's the total over all the ions that a collision gives, but leaves out excitation followed by autoionisation. Orbitals of like energies are listed together. Atoms beyond Ne have that basis uncontracted, and SBKJC core potentials, after Huo and Kim (Chem. Phys. Lett. 319, 576). Ionisation from those cores is left out.", "on_G₀W₀'s_levels": "The same sum, on ωB97X-D3(BJ)'s orbitals in that basis, with their binding energies from PySCF's G₀W₀ (density-fitted, by analytic continuation), and with no level moved. Each estimates a band of the photoelectron spectrum, without spin–orbit coupling, though beyond about 20 eV a real band often breaks up into satellites. Levels that DFT puts deeper than 40 eV only keep DFT's energies, and are marked so. A level's make-up is Löwdin's, in the free atoms' orbitals.", "dipole_and_polarisability": "ωB97M-V without its VV10 term, in PySCF, with all electrons in x2c-TZVPPall and diffuse functions. The polarisability is the electronic part alone, from the dipole in small static fields."}, "checks_against_measurements": ["On 1 measured peak cross section of a transition metal's compound, BEB on Hartree–Fock's levels is off by 0.30 Å² (2.0%), but that is too few to judge. BEB on G₀W₀'s levels is off by 9.7%.", "The rates, and the cross sections away from the peak, aren't checked.", "On 23 measured first photoelectron bands of transition metals' compounds (mostly closed shells), G₀W₀ is off by a mean of 0.25 eV (2.6%) and at most 0.7 eV, which passes the limit of 5% that was set beforehand. Their deeper levels aren't checked.", "On 16 measured polarisabilities (of hydrides, halides, three metallocenes and OsO4), ωB97M-V is off by a mean of 0.31 Å³ (3.6%), which passes the limit of 6% that was set beforehand, as do its trends. It had no case like this one, so this counts as unchecked."], "doubts": ["Some of these results are doubtful; see the notes after them."], "vertical_ionisation_energy_eV": {"ωB97M-V": 8.25, "PBE0-D3(BJ)": 8.4, "r²SCAN-D4": 8.73, "B2GP-PLYP-D3(BJ)": 9.65}, "Hartree–Fock_orbitals_[binding_eV,kinetic_eV,electrons]": [[9.9, 45.8, 2], [10.7, 139.3, 4, "moved to the ionisation energy"], [13.6, 81.9, 4], [15.0, 138.7, 4], [17.1, 58.7, 2], [17.7, 55.4, 12], [17.9, 69.0, 4], [18.6, 57.8, 4], [19.8, 51.0, 2], [22.2, 69.9, 6], [23.1, 61.9, 2], [24.6, 33.8, 2], [41.5, 77.8, 8], [81.0, 115.0, 6], [124.2, 60.6, 2], [308.5, 436.1, 8], [310.6, 436.2, 2], [562.5, 794.4, 8]], "BEB_cross_section_Å²": {"10 eV": 0.243, "12 eV": 0.735, "15 eV": 1.5, "20 eV": 3.44, "30 eV": 8.17, "50 eV": 13.2, "70 eV": 15.1, "100 eV": 15.8, "200 eV": 14.1, "500 eV": 9.15, "1000 eV": 5.79}, "its_peak": {"eV": 102, "Å²": 15.8}, "BEB_rate_coefficient_for_Maxwellian_electrons_m³_per_s": {"kT = 2 eV": {"value": 3.7e-16, "with_the_methods'_highest_and_lowest_ionisation_energies": [2.2e-16, 3.7e-16]}, "kT = 3 eV": {"value": 2.4e-15, "with_the_methods'_highest_and_lowest_ionisation_energies": [1.8e-15, 2.4e-15]}, "kT = 5 eV": {"value": 1.5e-14, "with_the_methods'_highest_and_lowest_ionisation_energies": [1.2e-14, 1.5e-14]}, "kT = 10 eV": {"value": 8.3e-14, "with_the_methods'_highest_and_lowest_ionisation_energies": [7.6e-14, 8.3e-14]}}, "on_G₀W₀'s_levels": {"G₀W₀_levels_[binding_eV,kinetic_eV,electrons,make-up]": [[8.4, 140.0, 4, "57% Co 3d"], [9.7, 175.0, 4, "80% Co 3d"], [10.1, 67.8, 2, "59% C 2p, 21% Co 3d"], [13.6, 43.0, 4, "46% C 2p, 31% H 1s"], [15.0, 75.9, 2, "28% O 2p, 25% C 2s"], [15.2, 66.1, 4, "35% O 2p, 26% C 2p"], [16.0, 55.8, 12, "59% O 2p, 31% C 2p"], [16.6, 54.8, 4, "59% O 2p, 34% C 2p"], [17.0, 56.0, 2, "47% O 2p, 23% C 2p"], [19.1, 71.5, 6, "52% O 2p, 20% O 2s"], [19.7, 56.0, 2, "31% C 2s, 28% O 2p"], [22.0, 34.0, 2, "50% C 2s, 36% H 1s"], [35.1, 78.9, 8, "57% O 2s"], [69.4, 114.6, 6, "99% Co 3p", "DFT's"], [107.5, 60.3, 2, "95% Co 3s", "DFT's"], [282.6, 435.4, 10, "99% C 1s", "DFT's"], [525.6, 793.7, 8, "100% O 1s", "DFT's"]], "BEB_cross_section_Å²": {"10 eV": 0.228, "12 eV": 0.8, "15 eV": 1.76, "20 eV": 4.85, "30 eV": 10.6, "50 eV": 16.2, "70 eV": 18.2, "100 eV": 18.8, "200 eV": 16.4, "500 eV": 10.6, "1000 eV": 6.65}, "its_peak": {"eV": 96, "Å²": 18.8}, "BEB_rate_coefficient_for_Maxwellian_electrons_m³_per_s": {"kT = 2 eV": 4.1e-16, "kT = 3 eV": 2.9e-15, "kT = 5 eV": 1.9e-14, "kT = 10 eV": 1.1e-13}, "agreement": "Its first level, at 8.43 eV, is 2% above ωB97M-V's vertical ionisation energy without its spin–orbit shift. Its peak is 19% above that on Hartree–Fock's levels, and its rate at kT = 3 eV is 22% above theirs."}, "in_ωB97M-V": {"dipole_moment_D": 0.46, "mean_polarisability_Å³": 15.2}, "atoms_in_ωB97X-D3(BJ)_Å": "Co 0.000 0.000 0.000; C 0.721 -0.190 -1.897; H 1.729 0.243 -1.971; H 0.776 -1.250 -2.184; H 0.067 0.330 -2.612; C -1.452 -0.835 -0.680; O -2.329 -1.364 -1.177; C 1.447 -0.987 0.446; O 2.378 -1.610 0.654; C 0.215 1.770 -0.302; O 0.377 2.866 -0.563; C -0.643 0.168 1.681; O -1.049 0.273 2.737", "notes_on_the_results": {"doubts": ["The double hybrid lies 0.92 eV outside the other functionals' range for the vertical ionisation energy. Either side may be wrong, as where one determinant describes a species badly.", "In the reference determinant of B2GP-PLYP-D3(BJ), CoMe(CO)4⁺ at the neutral's structure is a mixture of spins (⟨S²⟩ is 0.94, against 0.75 for a pure doublet), which makes B2GP-PLYP-D3(BJ) less sure."]}, "run_times": ["ωB97X-D3(BJ) relaxations of a neutral species, with its vibrations, and its single points in four functionals and with spin–orbit coupling, and its ions at that structure, its Hartree–Fock orbitals and its dipole in small fields, in PySCF (13 atoms): 1,303 s on 8 vCPUs (AMD EPYC).", "ωB97X-D3(BJ) single points of a neutral and its cation, with the neutral's Hartree–Fock orbitals and G0W0 levels, in PySCF (13 atoms): 311 s on 8 vCPUs (AMD EPYC)."]}